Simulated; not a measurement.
{"formula": "CuAuF4", "space_group": "P-1", "property": "Bader charges", "method": {"name": "r²SCAN, with Bader's analysis of the density", "program": "our DFT code", "known_error": "In our tests on over 100 crystals, our DFT code's and VASP's mean charges of an element differed by 0.01 e in the median, and by about 0.3 e at most, in perchlorates, where our DFT code's match a calculation with all the electrons."}, "notes": ["A Bader charge is not an oxidation state: in a salt it's usually smaller, and in an alloy it also counts how the atoms share the space.", "Our own script averages the atoms' charges, and gives any maximum of the density on a bond between two like atoms of a non-metal or metalloid to those atoms.", "The values leave out spin–orbit coupling.", "The remaining notes are on the crystal's structure and ground state.", "r²SCAN can choose the wrong magnetic order, or give one to a crystal that really has none."], "caution": "The crystal's structure or ground state is in some doubt; see the notes after the results.", "structure": {"cell": {"a": 5.341, "b": 5.579, "c": 6.083, "alpha": 69.4, "beta": 81.3, "gamma": 87.87}, "sites": [["Cu", "1a", 0, 0, 0], ["Cu", "1e", 0.5, 0.5, 0], ["Au", "2i", 0.2351, 0.6216, 0.5415], ["F", "2i", 0.1774, 0.9488, 0.2601], ["F", "2i", 0.2434, 0.2724, 0.825], ["F", "2i", 0.2687, 0.4474, 0.2771], ["F", "2i", 0.2753, 0.7527, 0.8265]], "relaxed_in": "r²SCAN", "starting_structure": "a calculated one from the Alexandria database"}, "values": {"mean_charges_e": {"Cu": 1.41, "Au": 1.18, "F": -0.65}, "mean_basin_volumes_Å3": {"Cu": 9.7, "Au": 18.6, "F": 13.7}}, "ground_state": {"method": "r²SCAN", "program": "our DFT code", "energy_above_hull_meV_per_atom": 101, "magnetic_order": "antiferromagnetic"}, "notes_on_the_results": {"notes": ["The remaining notes are on the crystal's structure and ground state.", "The crystal's relaxation began in space group C2/c with 12 atoms in the primitive cell, and didn't keep that symmetry.", "Without a U, the gap in r²SCAN of a compound with moments on an open d shell can be several times too narrow."]}, "run_times": {"this_property": ["Our DFT code, r²SCAN single point with Bader charges (24 atoms, 128 k-points, spin-polarised): 48 s on 16 vCPUs (AMD EPYC)."]}}